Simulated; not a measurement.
{"material": "amorphous Ga₀.₆Al₀.₄O₁.₅ on 3C-SiC", "family": "amorphous insulators on silicon, germanium and other cubic channels", "design": {"channel": "3C-SiC", "host": "Ga", "guest": "Al", "share": 0.4, "nitrogen": 0}, "what": "one periodic stack of amorphous Ga₀.₆Al₀.₄O₁.₅ and 3C-SiC(001), with two interfaces", "formula": "Al16Ga24C60O80Si70", "method": "A stack is periodic, with two abrupt interfaces on 3C-SiC(001), and has no native oxide, interlayer, hydrogen or fixed charge. Both of the channel's faces end in Si. The insulator has just enough extra anions to take the electrons of the faces' cut bonds. The insulator was melted and quenched between the faces by the learned potential PET-MAD, with every mass set to 25 u, under restraints that keep the channel whole, its back bonds free of anions, the anions apart and the film unpolarised. Then r²SCAN relaxed it for up to about eight steps at one k-point, with the channel's inner planes held, and lined up the two sides by the potentials at their atoms. The insulator's edges are medians over 6 cells of the glass alone, which PET-MAD quenched and r²SCAN relaxed. They are from PBE0 with 1/ε∞ of exact exchange, in one snapshot of PET-MAD's zero-point and 300 K vibrations. The channel's edges are HSE06's at r²SCAN's lattice, with the valence edge raised as spin–orbit coupling raises r²SCAN's. The code is our DFT code, but for the channel's lattice and spin–orbit shift and the glass's ε∞, which are VASP's.", "check_against_measurements": {"summary": "This method failed its check, against internal photoemission from one group on 12 channels and photoemission from seven groups on silicon. Between channels, a change in the insulator's conduction edge over the channel's valence edge was 0.68 eV off (root mean square), where 0.5 was allowed and predicting no change gives 0.70. A change of insulator was 0.69 eV off for electrons, against 0.64, and 0.87 for holes, against 0.92. Without silica, both were about twice as far off as predicting no change. Against internal photoemission, the conduction edges of insulators other than silica lay 0.5 eV too low on silicon, on average, and 0.5 eV too high on germanium. Barriers for holes were 0.7 eV too high on average, and Al₂O₃'s and HfO₂'s on silicon 0.9 to 2.3 eV too high. Nine of the alloy channels weren't compared, SiGe among them. The channel's gap, which the barrier for electrons subtracts, is unchecked, as are the density, the permittivity and the bonds.", "properties": {}}, "caveats": ["The potential feels no long-range field, and it sets where the ions near the interface end up, and so the interface's dipole. Melting eight pairs again in r²SCAN moved their mean barriers by up to 0.7 eV, and the standard errors leave that out.", "A stack has a gap if r²SCAN gives it over 0.3 eV at its one k-point. The others are averaged in, and the mean is unsound if they are the majority.", "By our own rule, a cell is partly crystallised if its cations' strongest Bragg peak is over half a perfect crystal's. Glassy ones have 0.15 to 0.4 of it, and some lie between.", "The hybrid's gaps of these glasses can miss those of real films by about 2 eV either way. Silica's is 9.9 eV against a measured 8.9 (Afanas'ev and Stesmans, 2000)."], "this_stack": {"electron_barrier_ev": 0.421, "hole_barrier_ev": 2.742, "r2scan_gap_at_one_k_point_ev": 1.962}, "mean_of_all_stacks": {"electron_barrier_ev": 0.498, "hole_barrier_ev": 2.665, "percent_with_a_gap": 100.0}, "partly_crystallised": false, "strongest_bragg_peak_of_the_cations": 0.358, "mean_atom_of_the_channel_faces": {"bonds_to_insulator_anions": 2.1, "bonds_to_insulator_cations": 0.0, "bonds_along_the_face": 0.0, "share_with_under_four_bonds": 0.0}, "largest_force_left_ev_angstrom": 0.114, "quench_ps": 13.8, "structure_from_learned_potential": {"lattice_angstrom": [[8.708, 4.354, 0.0], [-4.354, 8.708, 0.0], [0.0, 0.0, 31.657]], "sites_fractional": [["Si", 0.0362, 0.0005, 0.4185], ["Si", 0.3119, 0.1062, 0.4078], ["Si", 0.2091, 0.4023, 0.41], ["Si", 0.4963, 0.4983, 0.4091], ["Si", 0.3931, 0.8022, 0.4057], ["Si", 0.6761, 0.884, 0.4176], ["Si", 0.5899, 0.1921, 0.4097], ["Si", 0.9042, 0.3139, 0.4219], ["Si", 0.7832, 0.5925, 0.4087], ["Si", 0.0903, 0.691, 0.4218], ["C", 0.255, 0.2542, 0.3759], ["C", 0.3476, 0.9529, 0.3743], ["C", 0.4463, 0.6484, 0.3758], ["C", 0.5488, 0.3469, 0.3768], ["C", 0.6501, 0.0409, 0.3797], ["C", 0.7428, 0.7497, 0.3786], ["C", 0.8474, 0.4432, 0.3789], ["C", 0.951, 0.149, 0.3859], ["C", 0.0517, 0.8461, 0.3823], ["C", 0.1479, 0.5545, 0.3803], ["Si", 0.0978, 0.2007, 0.3454], ["Si", 0.1952, 0.8978, 0.3436], ["Si", 0.2945, 0.6002, 0.3434], ["Si", 0.4011, 0.3008, 0.342], ["Si", 0.5021, 0.9986, 0.3427], ["Si", 0.5982, 0.6999, 0.3426], ["Si", 0.7007, 0.3966, 0.3435], ["Si", 0.8032, 0.0975, 0.3472], ["Si", 0.8995, 0.8013, 0.346], ["Si", 0.9987, 0.4996, 0.3449], ["C", 0.15, 0.05, 0.3095], ["C", 0.45, 0.15, 0.3095], ["C", 0.35, 0.45, 0.3095], ["C", 0.65, 0.55, 0.3095], ["C", 0.55, 0.85, 0.3095], ["C", 0.85, 0.95, 0.3095], ["C", 0.75, 0.25, 0.3095], ["C", 0.05, 0.35, 0.3095], ["C", 0.95, 0.65, 0.3095], ["C", 0.25, 0.75, 0.3095], ["Si", 0.0, 0.0, 0.2751], ["Si", 0.3, 0.1, 0.2751], ["Si", 0.2, 0.4, 0.2751], ["Si", 0.5, 0.5, 0.2751], ["Si", 0.4, 0.8, 0.2751], ["Si", 0.7, 0.9, 0.2751], ["Si", 0.6, 0.2, 0.2751], ["Si", 0.9, 0.3, 0.2751], ["Si", 0.8, 0.6, 0.2751], ["Si", 0.1, 0.7, 0.2751], ["C", 0.25, 0.25, 0.2407], ["C", 0.35, 0.95, 0.2407], ["C", 0.45, 0.65, 0.2407], ["C", 0.55, 0.35, 0.2407], ["C", 0.65, 0.05, 0.2407], ["C", 0.75, 0.75, 0.2407], ["C", 0.85, 0.45, 0.2407], ["C", 0.95, 0.15, 0.2407], ["C", 0.05, 0.85, 0.2407], ["C", 0.15, 0.55, 0.2407], ["Si", 0.1, 0.2, 0.2063], ["Si", 0.2, 0.9, 0.2063], ["Si", 0.3, 0.6, 0.2063], ["Si", 0.4, 0.3, 0.2063], ["Si", 0.5, 1.0, 0.2063], ["Si", 0.6, 0.7, 0.2063], ["Si", 0.7, 0.4, 0.2063], ["Si", 0.8, 0.1, 0.2063], ["Si", 0.9, 0.8, 0.2063], ["Si", 1.0, 0.5, 0.2063], ["C", 0.15, 0.05, 0.1719], ["C", 0.45, 0.15, 0.1719], ["C", 0.35, 0.45, 0.1719], ["C", 0.65, 0.55, 0.1719], ["C", 0.55, 0.85, 0.1719], ["C", 0.85, 0.95, 0.1719], ["C", 0.75, 0.25, 0.1719], ["C", 0.05, 0.35, 0.1719], ["C", 0.95, 0.65, 0.1719], ["C", 0.25, 0.75, 0.1719], ["Si", 0.0, 0.0, 0.1375], ["Si", 0.3, 0.1, 0.1375], ["Si", 0.2, 0.4, 0.1375], ["Si", 0.5, 0.5, 0.1375], ["Si", 0.4, 0.8, 0.1375], ["Si", 0.7, 0.9, 0.1375], ["Si", 0.6, 0.2, 0.1375], ["Si", 0.9, 0.3, 0.1375], ["Si", 0.8, 0.6, 0.1375], ["Si", 0.1, 0.7, 0.1375], ["C", 0.25, 0.25, 0.1032], ["C", 0.35, 0.95, 0.1032], ["C", 0.45, 0.65, 0.1032], ["C", 0.55, 0.35, 0.1032], ["C", 0.65, 0.05, 0.1032], ["C", 0.75, 0.75, 0.1032], ["C", 0.85, 0.45, 0.1032], ["C", 0.95, 0.15, 0.1032], ["C", 0.05, 0.85, 0.1032], ["C", 0.15, 0.55, 0.1032], ["Si", 0.0941, 0.2033, 0.068], ["Si", 0.198, 0.9028, 0.0686], ["Si", 0.3048, 0.6023, 0.0677], ["Si", 0.401, 0.3043, 0.0689], ["Si", 0.4979, 0.9994, 0.0686], ["Si", 0.5944, 0.6999, 0.0674], ["Si", 0.7012, 0.3999, 0.0682], ["Si", 0.8039, 0.1008, 0.0681], ["Si", 0.8998, 0.7996, 0.0702], ["Si", 0.9995, 0.5028, 0.0696], ["C", 0.1398, 0.0534, 0.0322], ["C", 0.4487, 0.1528, 0.0363], ["C", 0.3572, 0.4547, 0.0316], ["C", 0.6471, 0.5504, 0.0339], ["C", 0.5422, 0.8493, 0.0307], ["C", 0.8484, 0.9443, 0.0361], ["C", 0.7582, 0.2505, 0.032], ["C", 0.0485, 0.3578, 0.0347], ["C", 0.9509, 0.654, 0.0352], ["C", 0.2523, 0.7541, 0.0342], ["Si", 0.9931, 0.9722, 0.9985], ["Si", 0.2926, 0.1227, 0.003], ["Si", 0.1995, 0.4055, 0.0013], ["Si", 0.5177, 0.4774, 0.9945], ["Si", 0.3809, 0.8274, 0.9949], ["Si", 0.7, 0.9025, 0.0005], ["Si", 0.6035, 0.1885, 0.0025], ["Si", 0.9005, 0.3353, 0.9961], ["Si", 0.7946, 0.6164, 0.0025], ["Si", 0.1065, 0.6901, 0.0022], ["O", 0.675, 0.4474, 0.7272], ["Al", 0.9457, 0.7242, 0.5726], ["O", 0.8273, 0.0751, 0.6019], ["Al", 0.5452, 0.2209, 0.7915], ["O", 0.6397, 0.5454, 0.4339], ["O", 0.4088, 0.1588, 0.8254], ["O", 0.5195, 0.3448, 0.8802], ["O", 0.5989, 0.5597, 0.5765], ["O", 0.717, 0.2245, 0.4408], ["O", 0.7059, 0.2278, 0.8153], ["O", 0.7153, 0.3771, 0.6312], ["O", 0.7286, 0.4919, 0.8677], ["O", 0.7119, 0.1178, 0.6875], ["O", 0.2524, 0.2637, 0.9772], ["Ga", 0.406, 0.0052, 0.6288], ["O", 0.9045, 0.0237, 0.9595], ["O", 0.0795, 0.1086, 0.5592], ["Ga", 0.7195, 0.2593, 0.5006], ["O", 0.4737, 0.3875, 0.7909], ["Al", 0.2694, 0.51, 0.7026], ["O", 0.9253, 0.9639, 0.7359], ["O", 0.2132, 0.8591, 0.5286], ["O", 0.4808, 0.9328, 0.6773], ["O", 0.8366, 0.4804, 0.9762], ["O", 0.0546, 0.8663, 0.6084], ["Ga", 0.2549, 0.2824, 0.6306], ["Ga", 0.2143, 0.7939, 0.5857], ["O", 0.2407, 0.0891, 0.6267], ["O", 0.072, 0.3543, 0.4355], ["Ga", 0.273, 0.7097, 0.4963], ["O", 0.4482, 0.1499, 0.4351], ["O", 0.2049, 0.0273, 0.77], ["Al", 0.8108, 0.5927, 0.8268], ["O", 0.3393, 0.7676, 0.9483], ["O", 0.1999, 0.4081, 0.8415], ["O", 0.8051, 0.3409, 0.5535], ["Ga", 0.905, 0.1069, 0.7012], ["O", 0.3543, 0.4527, 0.4355], ["O", 0.9032, 0.872, 0.5414], ["Al", 0.7629, 0.4808, 0.5846], ["O", 0.6571, 0.6475, 0.7968], ["O", 0.5253, 0.1474, 0.6105], ["O", 0.3936, 0.8239, 0.6047], ["O", 0.9829, 0.9956, 0.8224], ["O", 0.1821, 0.069, 0.4368], ["O", 0.1452, 0.0669, 0.9135], ["Ga", 0.5672, 0.73, 0.6006], ["Al", 0.3635, 0.0248, 0.79], ["Al", 0.0393, 0.0504, 0.6135], ["O", 0.113, 0.6282, 0.4731], ["O", 0.1495, 0.5483, 0.9765], ["Al", 0.9648, 0.525, 0.49], ["O", 0.6161, 0.8467, 0.7383], ["O", 0.6419, 0.045, 0.977], ["O", 0.869, 0.1277, 0.5102], ["O", 0.0016, 0.9257, 0.4624], ["O", 0.9725, 0.2848, 0.954], ["O", 0.3182, 0.5646, 0.5327], ["Ga", 0.502, 0.5286, 0.5256], ["O", 0.4212, 0.8556, 0.8055], ["Ga", 0.7077, 0.1846, 0.6315], ["O", 0.5587, 0.3233, 0.9753], ["Ga", 0.7597, 0.0105, 0.5509], ["Ga", 0.0451, 0.9699, 0.5165], ["O", 0.3418, 0.9891, 0.9758], ["Ga", 0.9674, 0.4097, 0.7405], ["O", 0.6099, 0.1181, 0.532], ["O", 0.9079, 0.724, 0.8463], ["O", 0.9167, 0.4847, 0.6882], ["O", 0.1541, 0.4689, 0.7456], ["O", 0.1694, 0.7031, 0.8078], ["O", 0.0683, 0.4086, 0.524], ["Ga", 0.9764, 0.1387, 0.9194], ["Al", 0.4898, 0.232, 0.558], ["O", 0.0017, 0.1564, 0.6565], ["Ga", 0.5424, 0.534, 0.8947], ["Al", 0.6027, 0.8227, 0.7947], ["Ga", 0.2163, 0.9011, 0.9259], ["O", 0.8586, 0.3873, 0.4695], ["O", 0.1079, 0.3903, 0.6089], ["Al", 0.5939, 0.0123, 0.7145], ["O", 0.9631, 0.2223, 0.7483], ["O", 0.3246, 0.3617, 0.6767], ["Al", 0.7016, 0.3113, 0.8662], ["O", 0.7506, 0.7583, 0.9763], ["O", 0.1989, 0.8329, 0.8715], ["Ga", 0.1255, 0.5201, 0.8023], ["O", 0.1835, 0.6159, 0.6664], ["O", 0.8282, 0.1801, 0.8822], ["O", 0.6639, 0.8377, 0.5635], ["O", 0.2658, 0.7636, 0.4376], ["Ga", 0.3681, 0.3405, 0.8424], ["O", 0.9165, 0.6359, 0.4374], ["O", 0.0691, 0.831, 0.974], ["Ga", 0.5542, 0.5269, 0.7622], ["Ga", 0.7059, 0.7549, 0.5083], ["Ga", 0.0362, 0.5345, 0.6427], ["Al", 0.0332, 0.0544, 0.7701], ["Ga", 0.8067, 0.0624, 0.835], ["O", 0.4315, 0.6229, 0.8586], ["Ga", 0.5117, 0.7506, 0.6981], ["O", 0.5031, 0.0947, 0.7544], ["O", 0.5476, 0.3519, 0.5172], ["O", 0.5223, 0.566, 0.9513], ["Ga", 0.7261, 0.5022, 0.6757], ["O", 0.3352, 0.3218, 0.5744], ["O", 0.8756, 0.6012, 0.611], ["Al", 0.0495, 0.8212, 0.8368], ["O", 0.679, 0.9396, 0.8261], ["O", 0.4179, 0.6118, 0.7259], ["O", 0.9308, 0.4964, 0.7936], ["O", 0.746, 0.8723, 0.4638], ["Al", 0.3203, 0.7437, 0.8389], ["O", 0.6164, 0.6678, 0.6565], ["O", 0.5268, 0.6896, 0.4992], ["O", 0.1125, 0.6355, 0.5744], ["Al", 0.1945, 0.461, 0.5615], ["O", 0.5194, 0.8536, 0.4333], ["O", 0.8492, 0.6206, 0.5269], ["Ga", 0.9723, 0.2553, 0.5416]]}, "structure_after_r2scan": {"lattice_angstrom": [[8.708, 4.354, 0.0], [-4.354, 8.708, 0.0], [0.0, 0.0, 31.657]], "sites_fractional": [["Si", 0.038, 0.9982, 0.418], ["Si", 0.3119, 0.1064, 0.4081], ["Si", 0.2114, 0.4033, 0.4094], ["Si", 0.498, 0.498, 0.4086], ["Si", 0.3969, 0.8025, 0.406], ["Si", 0.6789, 0.8849, 0.4178], ["Si", 0.5904, 0.1917, 0.4099], ["Si", 0.9087, 0.3136, 0.4208], ["Si", 0.7852, 0.5922, 0.4085], ["Si", 0.0922, 0.6921, 0.4215], ["C", 0.2558, 0.2538, 0.3759], ["C", 0.3484, 0.9527, 0.3749], ["C", 0.4478, 0.6487, 0.3759], ["C", 0.5498, 0.3463, 0.3768], ["C", 0.6506, 0.0409, 0.3798], ["C", 0.7447, 0.75, 0.379], ["C", 0.8489, 0.4432, 0.3787], ["C", 0.952, 0.1477, 0.3863], ["C", 0.0531, 0.8455, 0.3818], ["C", 0.1492, 0.5549, 0.38], ["Si", 0.0989, 0.2003, 0.3455], ["Si", 0.1968, 0.898, 0.3435], ["Si", 0.2959, 0.6008, 0.3434], ["Si", 0.4018, 0.3007, 0.342], ["Si", 0.5025, 0.9985, 0.3429], ["Si", 0.5994, 0.7005, 0.3428], ["Si", 0.7013, 0.3966, 0.3435], ["Si", 0.8031, 0.0976, 0.3471], ["Si", 0.9003, 0.8011, 0.3458], ["Si", 0.9997, 0.5001, 0.3448], ["C", 0.15, 0.05, 0.3095], ["C", 0.45, 0.15, 0.3095], ["C", 0.35, 0.45, 0.3095], ["C", 0.65, 0.55, 0.3095], ["C", 0.55, 0.85, 0.3095], ["C", 0.85, 0.95, 0.3095], ["C", 0.75, 0.25, 0.3095], ["C", 0.05, 0.35, 0.3095], ["C", 0.95, 0.65, 0.3095], ["C", 0.25, 0.75, 0.3095], ["Si", 0.0, 0.0, 0.2751], ["Si", 0.3, 0.1, 0.2751], ["Si", 0.2, 0.4, 0.2751], ["Si", 0.5, 0.5, 0.2751], ["Si", 0.4, 0.8, 0.2751], ["Si", 0.7, 0.9, 0.2751], ["Si", 0.6, 0.2, 0.2751], ["Si", 0.9, 0.3, 0.2751], ["Si", 0.8, 0.6, 0.2751], ["Si", 0.1, 0.7, 0.2751], ["C", 0.25, 0.25, 0.2407], ["C", 0.35, 0.95, 0.2407], ["C", 0.45, 0.65, 0.2407], ["C", 0.55, 0.35, 0.2407], ["C", 0.65, 0.05, 0.2407], ["C", 0.75, 0.75, 0.2407], ["C", 0.85, 0.45, 0.2407], ["C", 0.95, 0.15, 0.2407], ["C", 0.05, 0.85, 0.2407], ["C", 0.15, 0.55, 0.2407], ["Si", 0.1, 0.2, 0.2063], ["Si", 0.2, 0.9, 0.2063], ["Si", 0.3, 0.6, 0.2063], ["Si", 0.4, 0.3, 0.2063], ["Si", 0.5, 1.0, 0.2063], ["Si", 0.6, 0.7, 0.2063], ["Si", 0.7, 0.4, 0.2063], ["Si", 0.8, 0.1, 0.2063], ["Si", 0.9, 0.8, 0.2063], ["Si", 1.0, 0.5, 0.2063], ["C", 0.15, 0.05, 0.1719], ["C", 0.45, 0.15, 0.1719], ["C", 0.35, 0.45, 0.1719], ["C", 0.65, 0.55, 0.1719], ["C", 0.55, 0.85, 0.1719], ["C", 0.85, 0.95, 0.1719], ["C", 0.75, 0.25, 0.1719], ["C", 0.05, 0.35, 0.1719], ["C", 0.95, 0.65, 0.1719], ["C", 0.25, 0.75, 0.1719], ["Si", 0.0, 0.0, 0.1375], ["Si", 0.3, 0.1, 0.1375], ["Si", 0.2, 0.4, 0.1375], ["Si", 0.5, 0.5, 0.1375], ["Si", 0.4, 0.8, 0.1375], ["Si", 0.7, 0.9, 0.1375], ["Si", 0.6, 0.2, 0.1375], ["Si", 0.9, 0.3, 0.1375], ["Si", 0.8, 0.6, 0.1375], ["Si", 0.1, 0.7, 0.1375], ["C", 0.25, 0.25, 0.1032], ["C", 0.35, 0.95, 0.1032], ["C", 0.45, 0.65, 0.1032], ["C", 0.55, 0.35, 0.1032], ["C", 0.65, 0.05, 0.1032], ["C", 0.75, 0.75, 0.1032], ["C", 0.85, 0.45, 0.1032], ["C", 0.95, 0.15, 0.1032], ["C", 0.05, 0.85, 0.1032], ["C", 0.15, 0.55, 0.1032], ["Si", 0.0945, 0.2026, 0.068], ["Si", 0.1983, 0.9021, 0.0686], ["Si", 0.3051, 0.6019, 0.0677], ["Si", 0.4017, 0.3038, 0.0687], ["Si", 0.4978, 0.9993, 0.0686], ["Si", 0.5949, 0.6993, 0.0675], ["Si", 0.7015, 0.3996, 0.068], ["Si", 0.8043, 0.1005, 0.068], ["Si", 0.9, 0.7994, 0.0701], ["Si", 0.9996, 0.5022, 0.0694], ["C", 0.1407, 0.0525, 0.0324], ["C", 0.4495, 0.1519, 0.0362], ["C", 0.3582, 0.4544, 0.0314], ["C", 0.6474, 0.5501, 0.0339], ["C", 0.5427, 0.849, 0.0312], ["C", 0.8494, 0.9442, 0.036], ["C", 0.7589, 0.2501, 0.032], ["C", 0.0488, 0.3566, 0.0346], ["C", 0.9511, 0.6536, 0.0353], ["C", 0.2528, 0.7535, 0.0343], ["Si", 0.9952, 0.9709, 0.9987], ["Si", 0.2934, 0.1213, 0.0033], ["Si", 0.2002, 0.4046, 0.0016], ["Si", 0.5192, 0.4766, 0.9944], ["Si", 0.383, 0.8259, 0.9956], ["Si", 0.7004, 0.9014, 0.001], ["Si", 0.6045, 0.1878, 0.0026], ["Si", 0.9013, 0.3344, 0.9961], ["Si", 0.7952, 0.6154, 0.0027], ["Si", 0.1066, 0.6893, 0.0025], ["O", 0.6963, 0.4424, 0.7258], ["Al", 0.9637, 0.7183, 0.5719], ["O", 0.8462, 0.0703, 0.6008], ["Al", 0.5675, 0.2154, 0.7894], ["O", 0.6418, 0.543, 0.4334], ["O", 0.4332, 0.1528, 0.8238], ["O", 0.5409, 0.3394, 0.8786], ["O", 0.6136, 0.5532, 0.5769], ["O", 0.7175, 0.2213, 0.4411], ["O", 0.7277, 0.2243, 0.8133], ["O", 0.7365, 0.3728, 0.6308], ["O", 0.7498, 0.487, 0.8666], ["O", 0.7342, 0.1097, 0.6861], ["O", 0.2511, 0.2618, 0.9775], ["Ga", 0.4259, 0.9998, 0.6274], ["O", 0.9111, 0.0237, 0.9589], ["O", 0.0942, 0.1013, 0.558], ["Ga", 0.732, 0.2545, 0.4998], ["O", 0.4953, 0.3814, 0.7891], ["Al", 0.2901, 0.5035, 0.7014], ["O", 0.9517, 0.9571, 0.734], ["O", 0.2236, 0.8534, 0.5282], ["O", 0.5016, 0.9264, 0.6758], ["O", 0.8371, 0.4797, 0.9764], ["O", 0.069, 0.8594, 0.6073], ["Ga", 0.2716, 0.275, 0.6293], ["Ga", 0.231, 0.7894, 0.5853], ["O", 0.2598, 0.0814, 0.6249], ["O", 0.0747, 0.3566, 0.4355], ["Ga", 0.2754, 0.7037, 0.4954], ["O", 0.4484, 0.1497, 0.4352], ["O", 0.229, 0.0212, 0.7688], ["Al", 0.8331, 0.5869, 0.826], ["O", 0.3475, 0.7658, 0.9486], ["O", 0.2225, 0.4005, 0.8392], ["O", 0.8195, 0.333, 0.5538], ["Ga", 0.9273, 0.1009, 0.6999], ["O", 0.3559, 0.4532, 0.4351], ["O", 0.9166, 0.8643, 0.54], ["Al", 0.7802, 0.4772, 0.5834], ["O", 0.6798, 0.6414, 0.7956], ["O", 0.5445, 0.1442, 0.61], ["O", 0.4111, 0.8178, 0.6035], ["O", 0.0048, 0.9903, 0.8205], ["O", 0.1813, 0.071, 0.4372], ["O", 0.1519, 0.0621, 0.9115], ["Ga", 0.5858, 0.7247, 0.5999], ["Al", 0.3872, 0.018, 0.7891], ["Al", 0.0549, 0.0435, 0.6118], ["O", 0.1168, 0.6251, 0.4727], ["O", 0.1506, 0.5477, 0.977], ["Al", 0.9743, 0.5171, 0.4889], ["O", 0.6358, 0.839, 0.7372], ["O", 0.6445, 0.0441, 0.9774], ["O", 0.8852, 0.122, 0.5092], ["O", 0.014, 0.9113, 0.4613], ["O", 0.9718, 0.2862, 0.9532], ["O", 0.3333, 0.5575, 0.5296], ["Ga", 0.5194, 0.5271, 0.5248], ["O", 0.444, 0.8497, 0.8052], ["Ga", 0.7279, 0.1813, 0.6305], ["O", 0.5587, 0.3218, 0.9755], ["Ga", 0.775, 0.0064, 0.5501], ["Ga", 0.0567, 0.9654, 0.5145], ["O", 0.3423, 0.9879, 0.9757], ["Ga", 0.9887, 0.4041, 0.7397], ["O", 0.6253, 0.1136, 0.5317], ["O", 0.9309, 0.7191, 0.8446], ["O", 0.939, 0.4789, 0.6873], ["O", 0.175, 0.4645, 0.7444], ["O", 0.1925, 0.6981, 0.8072], ["O", 0.0808, 0.4029, 0.5233], ["Ga", 0.9873, 0.1383, 0.9203], ["Al", 0.5074, 0.2289, 0.5576], ["O", 0.0227, 0.1509, 0.6548], ["Ga", 0.5601, 0.5274, 0.8949], ["Al", 0.6246, 0.8162, 0.7938], ["Ga", 0.2277, 0.9, 0.926], ["O", 0.8638, 0.3819, 0.4695], ["O", 0.1257, 0.3842, 0.6077], ["Al", 0.6158, 0.0044, 0.713], ["O", 0.9867, 0.2159, 0.7468], ["O", 0.3408, 0.3532, 0.6757], ["Al", 0.7221, 0.3069, 0.8644], ["O", 0.7505, 0.7575, 0.9769], ["O", 0.2202, 0.8322, 0.8706], ["Ga", 0.1473, 0.5156, 0.8011], ["O", 0.2063, 0.6091, 0.6647], ["O", 0.8444, 0.175, 0.8807], ["O", 0.6822, 0.8351, 0.5643], ["O", 0.2694, 0.7629, 0.4379], ["Ga", 0.3906, 0.334, 0.8407], ["O", 0.9187, 0.6331, 0.4379], ["O", 0.0711, 0.8297, 0.9741], ["Ga", 0.5762, 0.5216, 0.761], ["Ga", 0.7288, 0.7547, 0.5079], ["Ga", 0.057, 0.5296, 0.6415], ["Al", 0.0574, 0.0485, 0.7686], ["Ga", 0.8293, 0.0587, 0.8335], ["O", 0.4535, 0.6177, 0.8578], ["Ga", 0.5308, 0.7441, 0.6969], ["O", 0.5256, 0.0871, 0.7529], ["O", 0.564, 0.3498, 0.5176], ["O", 0.5287, 0.562, 0.9504], ["Ga", 0.7494, 0.4987, 0.6747], ["O", 0.3518, 0.3165, 0.5735], ["O", 0.8942, 0.5962, 0.6106], ["Al", 0.0722, 0.8173, 0.8357], ["O", 0.7027, 0.9359, 0.8235], ["O", 0.4385, 0.6047, 0.7247], ["O", 0.9526, 0.4897, 0.7928], ["O", 0.7535, 0.8786, 0.4638], ["Al", 0.3419, 0.7395, 0.8391], ["O", 0.6388, 0.6638, 0.6558], ["O", 0.5525, 0.6884, 0.501], ["O", 0.1313, 0.6292, 0.5741], ["Al", 0.2113, 0.4539, 0.5598], ["O", 0.5235, 0.8511, 0.434], ["O", 0.8639, 0.6123, 0.5278], ["Ga", 0.9866, 0.2494, 0.5413]]}, "definitions": "The barrier for holes is the channel's valence edge less the insulator's, and that for electrons is the insulator's conduction edge less the channel's. By our own rule, the glass's valence edge passes over one filled level for every 20 anions, which in oxides usually puts it 0.2 to 0.7 eV under the highest, and with nitrogen can put it further. Its conduction edge passes over up to as many empty levels that are spread over fewer than ten atoms.", "run_times": ["r²SCAN and HSE06 on the channel's crystal in our DFT code (8 atoms): 9 s on 16 vCPUs (AMD EPYC).", "melt, quench and vibrations of the glass with PET-MAD, 6 runs (125 atoms): 1,431 to 3,516 s each on 4 vCPUs (AMD EPYC, Intel Xeon).", "r²SCAN relaxation of the glass in our DFT code, 6 runs (125 atoms): 185 to 654 s each on 16 vCPUs (AMD EPYC, Intel Xeon).", "levels of the glass in our DFT code, once with HSE06 and twice with dielectric-dependent PBE0, 6 runs (125 atoms): 289 to 630 s each on 16 vCPUs (AMD EPYC, Intel Xeon).", "melt and quench of the insulator on the channel with PET-MAD, 10 runs (250 atoms): 720 to 1,575 s each on 16 vCPUs (AMD EPYC, Intel Xeon).", "r²SCAN relaxation of the stack in our DFT code, 10 runs (250 atoms): 101 to 225 s each on 16 vCPUs (AMD EPYC, Intel Xeon)."]}